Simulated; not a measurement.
{"formula": "MnC6H2O4N2·2H2O", "space_group": "P-1", "property": "infrared spectrum", "method": {"name": "r²SCAN+rVV10, from the harmonic vibrations at Γ and the Born charges, with those charges from Berry phases, and with the electronic permittivity in HSE06", "program": "dft", "known_error": "In our tests of r²SCAN on 200 measured infrared and Raman lines of 41 crystals, half of the frequencies were within 1.6% and nine in ten within 7%, soft ones worst, but no intensity was compared with a measurement; none of those tests was on a magnet."}, "notes": ["In our tests HSE06's electronic permittivity was 5% below the measured one in MnO, and 7 to 25% below PBEsol+U's in four oxides.", "By symmetry, the optical modes are 30Ag, seen in Raman spectra alone; and 30Au, seen in infrared spectra alone.", "Only a few kinds of bond are examined in naming a mode's motion, so it may also stretch others.", "The lines are at their harmonic, transverse frequencies. Stability away from Γ wasn't calculated. Intensities are areas, averaged over directions and for a mole of the formula as it's written. A relative one has the largest as 100, and is null where symmetry forbids the line. Only the main shares of the kinetic energy are given.", "Harmonic stretches of bonds to H lie several per cent above the real ones.", "The remaining notes are on the crystal's structure and ground state.", "Without a U, the gap in r²SCAN+rVV10 of a compound with moments on an open d shell can be several times too narrow.", "r²SCAN+rVV10 can choose the wrong magnetic order, or give one to a crystal that really has none."], "values": {"infrared_active_lines": 30, "strongest_line_cm-1": 3380, "its_intensity_km_per_mol": 4762, "total_intensity_km_per_mol": 16019, "highest_polar_longitudinal_frequency_cm-1": 3443, "lines": [{"frequency_cm-1": 86, "symmetry": "Au", "relative_intensity": 0, "raman_active": false, "kinetic_energy": "O 42%, Mn 31%, C 18%"}, {"frequency_cm-1": 115, "symmetry": "Ag", "relative_intensity": null, "raman_active": true, "kinetic_energy": "O 78%, C 18%", "motion": "turns C₆H₂O₄N₂ groups"}, {"frequency_cm-1": 137, "symmetry": "Ag", "relative_intensity": null, "raman_active": true, "kinetic_energy": "O 91%"}, {"frequency_cm-1": 139, "symmetry": "Au", "relative_intensity": 0, "raman_active": false, "kinetic_energy": "Mn 54%, O 25%"}, {"frequency_cm-1": 146, "symmetry": "Au", "relative_intensity": 0, "raman_active": false, "kinetic_energy": "O 57%, C 18%", "motion": "bends C₆H₂O₄N₂ groups"}, {"frequency_cm-1": 147, "symmetry": "Ag", "relative_intensity": null, "raman_active": true, "kinetic_energy": "N 30%, C 30%, O 30%"}, {"frequency_cm-1": 156, "symmetry": "Au", "relative_intensity": 0, "raman_active": false, "kinetic_energy": "O 74%, Mn 21%", "motion": "bends C₆H₂O₄N₂ groups"}, {"frequency_cm-1": 167, "symmetry": "Au", "relative_intensity": 1, "raman_active": false, "kinetic_energy": "O 74%", "motion": "shifts H₂O groups"}, {"frequency_cm-1": 178, "symmetry": "Ag", "relative_intensity": null, "raman_active": true, "kinetic_energy": "O 72%, C 18%", "motion": "turns C₆H₂O₄N₂ groups"}, {"frequency_cm-1": 182, "symmetry": "Ag", "relative_intensity": null, "raman_active": true, "kinetic_energy": "O 65%, C 18%"}, {"frequency_cm-1": 220, "symmetry": "Ag", "relative_intensity": null, "raman_active": true, "kinetic_energy": "O 74%"}, {"frequency_cm-1": 244, "symmetry": "Au", "relative_intensity": 2, "raman_active": false, "kinetic_energy": "Mn 49%, O 21%, C 18%"}, {"frequency_cm-1": 275, "symmetry": "Au", "relative_intensity": 3, "raman_active": false, "kinetic_energy": "O 61%, C 15%", "motion": "bends C₆H₂O₄N₂ groups"}, {"frequency_cm-1": 278, "symmetry": "Ag", "relative_intensity": null, "raman_active": true, "kinetic_energy": "C 57%, O 21%, N 19%", "motion": "bends C₆H₂O₄N₂ groups"}, {"frequency_cm-1": 286, "symmetry": "Au", "relative_intensity": 4, "raman_active": false, "kinetic_energy": "O 61%, Mn 22%", "motion": "shifts H₂O groups"}, {"frequency_cm-1": 289, "symmetry": "Ag", "relative_intensity": null, "raman_active": true, "kinetic_energy": "O 87%", "motion": "shifts H₂O groups"}, {"frequency_cm-1": 335, "symmetry": "Ag", "relative_intensity": null, "raman_active": true, "kinetic_energy": "O 59%, C 22%", "motion": "bends C₆H₂O₄N₂ groups"}, {"frequency_cm-1": 352, "symmetry": "Au", "relative_intensity": 3, "raman_active": false, "kinetic_energy": "O 62%, Mn 24%", "motion": "shifts H₂O groups"}, {"frequency_cm-1": 396, "symmetry": "Au", "relative_intensity": 0, "raman_active": false, "kinetic_energy": "C 51%, H 25%, N 19%", "motion": "bends C₆H₂O₄N₂ groups"}, {"frequency_cm-1": 399, "symmetry": "Ag", "relative_intensity": null, "raman_active": true, "kinetic_energy": "O 76%, C 21%", "motion": "bends C₆H₂O₄N₂ groups"}, {"frequency_cm-1": 460, "symmetry": "Au", "relative_intensity": 1, "raman_active": false, "kinetic_energy": "C 47%, N 45%", "motion": "bends C₆H₂O₄N₂ groups"}, {"frequency_cm-1": 529, "symmetry": "Au", "relative_intensity": 2, "raman_active": false, "kinetic_energy": "O 62%, C 26%", "motion": "bends C₆H₂O₄N₂ groups"}, {"frequency_cm-1": 536, "symmetry": "Au", "relative_intensity": 1, "raman_active": false, "kinetic_energy": "O 55%, C 24%, N 18%", "motion": "bends C₆H₂O₄N₂ groups"}, {"frequency_cm-1": 578, "symmetry": "Ag", "relative_intensity": null, "raman_active": true, "kinetic_energy": "O 48%, C 29%, N 17%", "motion": "bends C₆H₂O₄N₂ groups"}, {"frequency_cm-1": 679, "symmetry": "Ag", "relative_intensity": null, "raman_active": true, "kinetic_energy": "N 54%, C 39%", "motion": "bends C₆H₂O₄N₂ groups"}, {"frequency_cm-1": 699, "symmetry": "Au", "relative_intensity": 11, "raman_active": false, "kinetic_energy": "H 93%", "motion": "turns H₂O groups"}, {"frequency_cm-1": 702, "symmetry": "Ag", "relative_intensity": null, "raman_active": true, "kinetic_energy": "H 51%, O 22%, C 19%"}, {"frequency_cm-1": 716, "symmetry": "Ag", "relative_intensity": null, "raman_active": true, "kinetic_energy": "C 59%, N 23%", "motion": "bends C₆H₂O₄N₂ groups"}, {"frequency_cm-1": 719, "symmetry": "Ag", "relative_intensity": null, "raman_active": true, "kinetic_energy": "H 85%", "motion": "turns H₂O groups"}, {"frequency_cm-1": 737, "symmetry": "Au", "relative_intensity": 11, "raman_active": false, "kinetic_energy": "H 89%", "motion": "turns H₂O groups"}, {"frequency_cm-1": 769, "symmetry": "Au", "relative_intensity": 1, "raman_active": false, "kinetic_energy": "C 77%", "motion": "bends C₆H₂O₄N₂ groups"}, {"frequency_cm-1": 793, "symmetry": "Ag", "relative_intensity": null, "raman_active": true, "kinetic_energy": "H 44%, C 33%, O 17%"}, {"frequency_cm-1": 827, "symmetry": "Au", "relative_intensity": 13, "raman_active": false, "kinetic_energy": "O 49%, C 27%, H 21%"}, {"frequency_cm-1": 841, "symmetry": "Ag", "relative_intensity": null, "raman_active": true, "kinetic_energy": "C 77%", "motion": "bends C₆H₂O₄N₂ groups"}, {"frequency_cm-1": 892, "symmetry": "Ag", "relative_intensity": null, "raman_active": true, "kinetic_energy": "C 39%, O 33%, N 19%", "motion": "stretches C–C symmetrically"}, {"frequency_cm-1": 924, "symmetry": "Ag", "relative_intensity": null, "raman_active": true, "kinetic_energy": "H 91%", "motion": "turns H₂O groups"}, {"frequency_cm-1": 933, "symmetry": "Au", "relative_intensity": 0, "raman_active": false, "kinetic_energy": "H 85%", "motion": "turns H₂O groups"}, {"frequency_cm-1": 965, "symmetry": "Au", "relative_intensity": 0, "raman_active": false, "kinetic_energy": "H 58%, C 41%", "motion": "bends C₆H₂O₄N₂ groups"}, {"frequency_cm-1": 989, "symmetry": "Ag", "relative_intensity": null, "raman_active": true, "kinetic_energy": "H 72%, C 27%", "motion": "bends C₆H₂O₄N₂ groups"}, {"frequency_cm-1": 1068, "symmetry": "Au", "relative_intensity": 3, "raman_active": false, "kinetic_energy": "N 45%, C 30%, H 24%", "motion": "bends C₆H₂O₄N₂ groups"}, {"frequency_cm-1": 1178, "symmetry": "Ag", "relative_intensity": null, "raman_active": true, "kinetic_energy": "C 67%, O 18%"}, {"frequency_cm-1": 1218, "symmetry": "Au", "relative_intensity": 1, "raman_active": false, "kinetic_energy": "C 51%, H 30%, O 18%"}, {"frequency_cm-1": 1274, "symmetry": "Au", "relative_intensity": 4, "raman_active": false, "kinetic_energy": "C 57%, N 42%", "motion": "stretches C–N antisymmetrically"}, {"frequency_cm-1": 1316, "symmetry": "Ag", "relative_intensity": null, "raman_active": true, "kinetic_energy": "H 75%", "motion": "bends C₆H₂O₄N₂ groups"}, {"frequency_cm-1": 1335, "symmetry": "Au", "relative_intensity": 17, "raman_active": false, "kinetic_energy": "C 61%, N 16%, O 15%"}, {"frequency_cm-1": 1393, "symmetry": "Au", "relative_intensity": 13, "raman_active": false, "kinetic_energy": "C 70%, O 17%"}, {"frequency_cm-1": 1400, "symmetry": "Ag", "relative_intensity": null, "raman_active": true, "kinetic_energy": "C 65%, O 32%", "motion": "stretches C–O symmetrically"}, {"frequency_cm-1": 1500, "symmetry": "Au", "relative_intensity": 2, "raman_active": false, "kinetic_energy": "C 50%, H 43%"}, {"frequency_cm-1": 1509, "symmetry": "Au", "relative_intensity": 6, "raman_active": false, "kinetic_energy": "H 75%, C 16%", "motion": "bends H₂O groups"}, {"frequency_cm-1": 1548, "symmetry": "Ag", "relative_intensity": null, "raman_active": true, "kinetic_energy": "C 51%, N 43%", "motion": "stretches C–N antisymmetrically"}, {"frequency_cm-1": 1564, "symmetry": "Ag", "relative_intensity": null, "raman_active": true, "kinetic_energy": "H 90%", "motion": "bends H₂O groups"}, {"frequency_cm-1": 1608, "symmetry": "Ag", "relative_intensity": null, "raman_active": true, "kinetic_energy": "C 75%"}, {"frequency_cm-1": 1652, "symmetry": "Ag", "relative_intensity": null, "raman_active": true, "kinetic_energy": "C 74%, O 18%", "motion": "stretches C–O antisymmetrically"}, {"frequency_cm-1": 1666, "symmetry": "Au", "relative_intensity": 39, "raman_active": false, "kinetic_energy": "C 61%, O 26%", "motion": "stretches C–O antisymmetrically"}, {"frequency_cm-1": 3177, "symmetry": "Ag", "relative_intensity": null, "raman_active": true, "kinetic_energy": "H 92%", "motion": "stretches C–H"}, {"frequency_cm-1": 3178, "symmetry": "Au", "relative_intensity": 21, "raman_active": false, "kinetic_energy": "H 92%", "motion": "stretches C–H"}, {"frequency_cm-1": 3202, "symmetry": "Au", "relative_intensity": 72, "raman_active": false, "kinetic_energy": "H 94%", "motion": "stretches O–H"}, {"frequency_cm-1": 3205, "symmetry": "Ag", "relative_intensity": null, "raman_active": true, "kinetic_energy": "H 93%", "motion": "stretches O–H"}, {"frequency_cm-1": 3372, "symmetry": "Ag", "relative_intensity": null, "raman_active": true, "kinetic_energy": "H 93%", "motion": "stretches O–H"}, {"frequency_cm-1": 3380, "symmetry": "Au", "relative_intensity": 100, "raman_active": false, "kinetic_energy": "H 93%", "motion": "stretches O–H"}]}, "structure": {"cell": {"a": 4.892, "b": 6.432, "c": 7.274, "alpha": 101.4, "beta": 102.89, "gamma": 111.92}, "sites": [["Mn", "1a", 0, 0, 0], ["C", "2i", 0.0946, 0.8747, 0.3823], ["C", "2i", 0.1034, 0.8559, 0.5707], ["C", "2i", 0.216, 0.7414, 0.2531], ["O", "2i", 0.194, 0.7683, 0.0827], ["O", "2i", 0.3339, 0.6225, 0.3245], ["O", "2i", 0.455, 0.2949, 0.1326], ["N", "2i", 0.01, 0.9823, 0.6878], ["H", "2i", 0.193, 0.7423, 0.6275], ["H", "2i", 0.4025, 0.6819, 0.9457], ["H", "2i", 0.4419, 0.4411, 0.1945]], "relaxed_in": "r²SCAN+rVV10", "starting_structure": "a measured one from the Crystallography Open Database"}, "ground_state": {"method": "r²SCAN+rVV10", "program": "dft", "energy_above_hull_meV_per_atom": 161, "magnetic_order": "antiferromagnetic"}, "notes_on_the_results": {"notes": ["The Born charges, as means over directions and each element's atoms, are 2.33 for Mn, 0.60 for C, −1.43 for O, −0.36 for N and 0.55 for H. A line's dipole needn't follow from the mean Born charges, since their principal values run from 1.73 to 2.97 for Mn, from −0.50 to 2.70 for C, from −2.46 to −0.61 for O, from −0.69 to −0.01 for N and from 0.14 to 1.70 for H.", "The remaining notes are on the crystal's structure and ground state.", "Its volume ends 7% smaller than in the measured structure from which it began. The calculation leaves out thermal and zero-point expansion."]}, "run_times": {"this_property": ["r²SCAN+rVV10 finite-difference Γ-point phonons with their ground state (42 atoms, 100 k-points, spin-polarised): 24 min on 16 vCPUs (AMD EPYC).", "r²SCAN+rVV10 single point with Berry-phase polarisation, 64 runs (42 atoms, 120 k-points, spin-polarised): 14 s to 2.8 min each on 16 vCPUs, summing to 1.7 h.", "HSE06 single point (42 atoms, 24 k-points, spin-polarised): 89 s on 16 vCPUs (Intel Xeon).", "HSE06 DFPT permittivity and Born charges with their ground state (42 atoms, 24 k-points, further k-points of its own for the field's response, spin-polarised): 12 min on 32 vCPUs (Intel Xeon).", "Together these used 41 vCPU-hours."]}}